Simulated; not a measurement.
{"formula": "Ca5Sb4", "space_group": "Cmce", "property": "spin–orbit splittings at the band edges", "method": {"name": "r²SCAN with spin–orbit coupling", "program": "dft", "known_error": "In our tests on 11 semiconductors with no atom heavier than tellurium, r²SCAN's split-off energies were typically 5% under the measured ones (in Carrier and Wei, arXiv:cond-mat/0403409), while its gaps are usually too narrow, and its spin splittings have had only one test against measurement (Sakano et al., arXiv:1205.3005)."}, "notes": ["The bands, and so the gap, were made self-consistent with spin–orbit coupling, with no atom moved.", "The crystal has an inversion, which with time reversal keeps every level twofold, so no band's spins are split.", "The ground state's gap with the coupling is from another run, whose band edges were sought in another way.", "Coordinates of k are in the reciprocal axes of the conventional cell."], "caution": "The crystal's structure or ground state is in some doubt; see the notes after the results.", "values": {"r²SCAN_gap_without_the_coupling_eV": 0.07, "r²SCAN_gap_with_the_coupling_eV": 0.06, "valence_top_at": "zone-boundary point k = (1, 0, 0)", "conduction_bottom_at": "near k = (0, 0, 0.46)", "valence_spin_splitting_meV": 0, "valence_spin_splitting_coefficient_α_eV_Å": 0, "conduction_spin_splitting_meV": 0, "conduction_spin_splitting_coefficient_α_eV_Å": 0}, "structure": {"cell": {"a": 16.181, "b": 8.196, "c": 8.212}, "sites": [["Ca", "4a", 0, 0, 0], ["Ca", "16g", 0.1463, 0.1685, 0.3352], ["Sb", "8d", 0.1986, 0, 0], ["Sb", "8f", 0, 0.1233, 0.6235]], "relaxed_in": "r²SCAN+rVV10", "starting_structure": "a guess, made by putting other elements into another crystal's structure, and relaxing or resizing it with learned potentials"}, "ground_state": {"method": "r²SCAN+rVV10", "program": "dft", "energy_above_hull_meV_per_atom": 0, "magnetic_order": "none"}, "notes_on_the_results": {"notes": ["Without the coupling, neither edge is a threefold level that lies clear of the other bands, so no split-off energy is given.", "The remaining notes are on the crystal's structure and ground state.", "In r²SCAN+rVV10, a gap as narrow as this crystal's is often half the real one, or less."]}, "run_times": {"this_property": ["r²SCAN single point, 2 runs (18 atoms): 16 s (3×3×3 k-mesh) and 30 s (90 k-points) on 4 vCPUs (AMD EPYC).", "r²SCAN single point with band energies, 4 runs (18 atoms, 48 k-points): from 11 s (bands at 15 k-points) to 29 s (bands at 65 k-points) on 16 vCPUs (AMD EPYC), summing to 74 s.", "r²SCAN single point with band energies, 2 runs (18 atoms, 48 k-points): 26 s (bands at 8 k-points) and 32 s (bands at 7 k-points) on 4 vCPUs (AMD EPYC).", "r²SCAN+SOC single point with band energies (18 atoms, 36 k-points, with a search for the band edges over many further k-points): 42 s on 16 vCPUs (AMD EPYC).", "Together these used 38 vCPU-minutes."]}}